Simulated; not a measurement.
{"formula": "La3CuSnSe7", "space_group": "P6_3", "property": "point defect", "of": {"defect": "Co on Sn's site"}, "method": {"name": "DD-RSH-CAM supercell at one k-point, with the atoms held where r²SCAN+rVV10 left them after a search in PBEsol, and corrected for its size", "program": "VASP 6.6.1, with our DFT code for the band gap and the permittivities, and pydefect 0.10.1 for the correction", "known_error": "Only four levels of V to Ni in semiconductors were checked, which were 0.5 eV from measured ones on average and up to 1.2."}, "notes": ["Charges from +1 to −3 were calculated, in a supercell of 48 atoms whose images lie 10.7 Å apart. There, at one mean-value k-point, away from Γ, VASP relaxed 25 defect structures with PBEsol, and then, with r²SCAN+rVV10, the best at each charge that the defect held. A relaxation stops, often at its first step in the second functional, once it is predicted to gain under 4 meV more in the first or 8 meV in the second, and that gain is counted. One that runs out of steps may have up to 50 meV left. The size correction (after Kumagai and Oba) uses a static permittivity of 15.6 to 19.4 by axis.", "Where Co has a partly filled d or f shell, its levels are less sure, since its structures and spins come from semilocal functionals, and a hybrid too can misplace such a shell.", "Only the nearest neighbours are listed, so longer bonds may be left out.", "The remaining notes are on the crystal's structure and ground state.", "r²SCAN+rVV10 puts Cu's and Ag's filled d levels too high, so such a compound's gap is typically 0.6 to 1.1 eV too narrow, and can close."], "caution": "Some of these results are doubtful; see the notes after them.", "values": {"host_band_gap_eV": 2.43, "stable_charges": [0, -1, -2], "transition_levels": [{"charges": "0/-1", "above_valence_band_eV": 0.12, "below_conduction_band_eV": 2.31}, {"charges": "-1/-2", "above_valence_band_eV": 0.39, "below_conduction_band_eV": 2.05}]}, "structure": {"cell": {"a": 10.719, "c": 6.313}, "sites": [["La", "6c", 0.1372, 0.3561, 0], ["Cu", "2a", 0, 0, 0.4624], ["Sn", "2b", "1/3", "2/3", 0.5805], ["Se", "2b", "1/3", "2/3", 0.1865], ["Se", "6c", 0.0858, 0.5702, 0.7452], ["Se", "6c", 0.099, 0.2532, 0.475]], "relaxed_in": "r²SCAN+rVV10", "starting_structure": "a calculated one from the Materials Project"}, "ground_state": {"method": "r²SCAN+rVV10", "program": "our DFT code", "energy_above_hull_meV_per_atom": 0, "magnetic_order": "none"}, "notes_on_the_results": {"notes": ["VASP then ran DD-RSH-CAM on five of the defect's structures and on the perfect cell, with the atoms held. Those are the states that were stable in r²SCAN or might become so, with any other spin that lay lowest in PBEsol but that neither of the two could hold, and the hybrid hasn't tested any other charge. The valence-band top is the perfect cell's highest level, moved by r²SCAN's step from its k-point to the true top, and the gap of 2.4 eV is DD-RSH-CAM's by our DFT code. These values leave out spin–orbit coupling, which narrows the ground state's gap by 0.08 eV. DD-RSH-CAM's share of exact exchange falls from 100% at short range to 12% at long range, which is the inverse of the crystal's electronic permittivity, and is half way between at 0.4 Å. In our tests DD-RSH-CAM gives Cu₂O its measured gap, but makes those of CuCl, CuBr and CuI 0.5 to 0.8 eV too wide.", "As the Fermi level rises through the gap, the defect's charge goes from 0 to −1, then −2. (0/−1) lies 0.12 eV above the valence-band top and 2.31 eV below the conduction-band bottom. (−1/−2) lies 0.39 eV above the valence-band top and 2.05 eV below the conduction-band bottom. No positive state was found to be stable in the gap.", "Counting from the valence-band top, the study from r²SCAN+rVV10's energies, in HSE06's gap of 2.2 eV, has (+1/0) at 0.22 eV; (0/−1) at 0.49 eV; (−1/−2) at 0.92 eV. That puts (+1/0) 1.96 eV, (0/−1) 1.69 eV and (−1/−2) 1.26 eV below HSE06's conduction-band bottom.", "At a charge of −1, with four unpaired electrons and 80% of the atoms' spin on one Co, it has 4 Se at 2.35 Å, where Sn had 4 Se at 2.49 to 2.54 Å. At a charge of −2, with three unpaired electrons and 97% of the atoms' spin on one Co, it has 4 Se at 2.40 Å, where Sn had 4 Se at 2.49 to 2.54 Å. At a charge of 0, with five unpaired electrons and 67% of the atoms' spin on one Co, it has 4 Se at 2.32 Å, where Sn had 4 Se at 2.49 to 2.54 Å.", "At a charge of 0, DD-RSH-CAM leaves a force of 1.3 eV/Å, net of any in the perfect cell, on an atom, so that state might gain up to some tenths of an eV by relaxing.", "In r²SCAN another spin lay about as low at a charge of 0. The hybrid may not have been run with that spin, so such a charge may be more stable than it seems here."]}, "run_times": {"this_property": ["Our DFT code, r²SCAN DFPT permittivity and Born charges with their ground state (24 atoms, 45 k-points, further k-points of its own for the field's response): 12 min on 4 vCPUs (Intel Xeon Platinum 8259CL).", "Our DFT code, RPA@r²SCAN dielectric matrix at one q-point with its ground state (24 atoms, 2 k-points, 2,621 empty bands, 100 eV screening cutoff): 3.3 min on 16 vCPUs (AMD EPYC).", "Our DFT code, DD-RSH-CAM single point (24 atoms, 36 k-points): 6.0 min on 32 vCPUs (AMD EPYC).", "Our DFT code, DD-RSH-CAM's screened stand-in single point with band energies (24 atoms, 36 k-points, bands at 3 k-points): 8.0 min on 32 vCPUs (AMD EPYC).", "Our DFT code, r²SCAN single point, 2 runs (24 atoms): 25 s (36 k-points) and 38 s (96 k-points) on 4 vCPUs (Intel Xeon 6975P-C).", "Our DFT code, r²SCAN single point with band energies, 3 runs (24 atoms): from 46 s (45 k-points, bands at 4 k-points) to 82 s (36 k-points, bands at 38 k-points) on 4 vCPUs (AMD EPYC), summing to 3.1 min.", "Our DFT code, HSE06 single point with band energies (24 atoms, 36 k-points, bands at 3 k-points): 8.8 min on 32 vCPUs (AMD EPYC).", "Our DFT code, r²SCAN DFPT Γ-point phonons, permittivity and Born charges with their ground state (24 atoms, 45 k-points, further k-points of its own for the field's response): 54 min on 4 vCPUs (AMD EPYC 7R43).", "pydefect, finite-size charge corrections, 31 runs: 2 to 4 s each on 4 vCPUs (AMD EPYC), summing to 80 s.", "Its runs, timed or not, include those on the perfect crystal, and the semilocal search for the defect's structures."]}}